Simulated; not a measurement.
{"formula": "MnCo2As", "space_group": "Fm-3m", "property": "magnetic ground state among collinear orders", "method": {"name": "r²SCAN", "program": "our DFT code", "known_error": "On metals of V to Ni other than oxides and halides in our tests, it told rightly whether a magnet has a net moment or is an antiferromagnet in 82 of 96, made strong magnets' net moments 14% too large on average, and gave moments to 13 of 22 that have no magnetic order. Its competing phases and elements may have used any of our builds. Put on one zero, their energies agreed within 0.13 meV per atom in nine of ten, but about one magnetic run in fifty ended in another state."}, "notes": ["The moments are spins alone, and a site's is that within a sphere whose radius is about 0.4 of its atom's shortest bond.", "The polarisation is averaged over about 0.1 eV.", "r²SCAN puts the magnetic metals Cr, Fe and Co too low in energy beside many of their compounds, so one that has been made can seem unstable, most of all where that element is among its competing phases.", "r²SCAN can give a metal moments that are too large, or that the real one lacks, and can choose the wrong order."], "caution": "Some of these results are doubtful; see the notes after them.", "structure": {"cell": {"a": 5.736}, "sites": [["Mn", "4a", 0, 0, 0], ["Co", "8c", 0.25, 0.25, 0.25], ["As", "4b", 0.5, 0.5, 0.5]], "relaxed_in": "r²SCAN", "starting_structure": "a calculated one from the Alexandria database"}, "values": {"magnetic_order": "ferromagnetic", "kind_of_order_is_decided_in_this_method": true, "net_moment_μB_per_formula_unit": 6.0, "magnetisation_T": 1.48, "site_moments_μB": {"Mn": 3.43, "Co": 1.3, "As": 0.05}, "spin_polarisation_at_fermi_level_percent": 100, "whole_band_gap_of_the_insulating_spin_eV": 0.62, "list_of_orders": [{"order": "parallel spins", "energy_meV_per_magnetic_atom": 0}, {"order": "spins opposed in 1/4 of the Co–Mn pairs at 2.48 Å and 1/3 of the Co–Co pairs at 2.87 Å", "energy_meV_per_magnetic_atom": 168}, {"order": "spins opposed in 1/4 of the Co–Mn pairs at 2.48 Å and half of the Co–Co pairs at 2.87 Å", "energy_meV_per_magnetic_atom": 231}]}, "ground_state": {"method": "r²SCAN", "program": "our DFT code", "energy_above_hull_meV_per_atom": 60}, "repeats": [{"of": "relaxation and ground state", "report": ["VASP relaxed MnCo₂As again in r²SCAN, from our DFT code's structure but with its own starting spins, with VASP's own PAW files and energies of the elements. Our DFT code's values are in brackets.", "It has space group Fm-3m, with a = 5.735 Å (5.736 Å).", "Formation energy: −0.192 eV per atom (−0.189).", "Volume: 11.79 Å³ per atom (11.80).", "Gap: 0.00 eV (0.00).", "Net moment: 6.00 μB per formula unit (6.00).", "Largest site moment: 3.43 μB (3.43).", "Magnetism: ferromagnetic, with a net moment of 6.00 μB per formula unit (μ₀M = 1.483 T). The moments within atomic spheres, whose radii are about 0.4 of each atom's shortest bond and so grow with it, are Mn 3.43, Co 1.30, As 0.05 μB.", "This is the lowest state found from eight collinear starts. On the structure relaxed from parallel spins, rougher runs with fewer k-points give the states these energies in meV per Mn or Co atom, by the share of pairs that are opposed: parallel, 0; 1/4 of Co–Mn at 2.48 Å and 1/3 of Co–Co at 2.87 Å, +168; 1/4 of Co–Mn at 2.48 Å and half of Co–Co at 2.87 Å, +232. With each relaxed and with the full k-points, the best other state of short period (1/4 of Co–Mn at 2.48 Å and half of Co–Co at 2.87 Å) lies 225 meV per Mn or Co atom higher. An order that turns over less often, as with two layers up and two down, or unevenly, as with one spin in four, lies closer to parallel spins, at +168 meV per Mn or Co atom in the rougher runs, but isn't counted as the best other state. The list leaves out further states, from +261 up."], "run_times": {"this_calculation": ["VASP, r²SCAN single point, 8 runs (spin-polarised, light settings): from 45 s (4 atoms, 5×5×5 k-mesh) to 12 min (8 atoms, 432 k-points) on 4 vCPUs (AMD EPYC), summing to 40 min.", "VASP, r²SCAN single point, 3 runs (spin-polarised): from 6.5 min (8 atoms, 432 k-points, light settings) to 23 min (16 atoms, 216 k-points, light settings) on 16 vCPUs (AMD EPYC), summing to 38 min.", "The learned potential PET-OMat, finite-difference Hessian to precondition DFT's relaxation, 4 runs: from 7 s (4 atoms) to 12 s (8 atoms) on 4 vCPUs (AMD EPYC), summing to 40 s.", "VASP, r²SCAN relaxation (4 atoms, 432 k-points, spin-polarised, 2 steps): 2.2 min on 4 vCPUs (AMD EPYC).", "VASP, r²SCAN relaxation, 3 runs (spin-polarised): from 3.0 min (4 atoms, 13×13×13 k-mesh, 2 steps) to 21 min (8 atoms, 216 k-points, 6 steps) on 16 vCPUs (AMD EPYC), summing to 34 min.", "VASP, r²SCAN single point with band energies (4 atoms, 13×13×13 k-mesh, bands at 98 k-points, spin-polarised): 2.4 min on 16 vCPUs (AMD EPYC).", "Together these used 23 vCPU-hours."]}}], "notes_on_the_results": {"notes": ["By their coarse meshes of k-points, the list's energies can be several meV off.", "This is the lowest state found from eight collinear starts. The list's distances and energies, per Mn or Co atom, are from rougher runs with fewer k-points, on the structure relaxed from parallel spins. With the two compared states relaxed and with the full k-points, the best other state of short period (spins opposed in 1/4 of the Co–Mn pairs at 2.48 Å and half of Co–Co at 2.87 Å) lies 224 meV per Mn or Co atom higher. An order that turns over less often, as with two layers up and two down, or unevenly, as with one spin in four, lies closer to parallel spins, at +168 meV per Mn or Co atom in the rougher runs, but isn't counted as the best other state. The list leaves out further states, from +260 up.", "It is a half-metal, with its gap in the minority spin."]}}